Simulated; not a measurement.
{"formula": "SiC", "space_group": "P3m1", "property": "quasiparticle band gap", "method": {"name": "G₀W₀ from r²SCAN, without phonons or spin–orbit coupling", "program": "our DFT code", "known_error": "In our tests on 44 semiconductors without heavy atoms, none an oxide, G₀W₀ from r²SCAN missed the measured band gap by 0.15 eV on average, and was more often too wide."}, "notes": ["Those differ slightly, which adds to the error of any difference between the runs, and can by itself fail a check.", "Our DFT code gives the quasiparticle levels, and our own scripts extrapolate them in plane waves and k-points and interpolate them onto a denser mesh of k-points."], "caution": "The crystal's structure or ground state is in some doubt; see the notes after the results.", "structure": {"cell": {"a": 3.078, "c": 12.593}, "sites": [["Si", "1a", 0, 0, 0], ["Si", "1a", 0, 0, 0.4005], ["Si", "1b", "1/3", "2/3", 0.2001], ["Si", "1b", "1/3", "2/3", 0.6005], ["Si", "1c", "2/3", "1/3", 0.8003], ["C", "1a", 0, 0, 0.15], ["C", "1a", 0, 0, 0.5509], ["C", "1b", "1/3", "2/3", 0.3505], ["C", "1b", "1/3", "2/3", 0.7505], ["C", "1c", "2/3", "1/3", 0.9503]], "relaxed_in": "r²SCAN", "starting_structure": "a calculated one from the Materials Project"}, "values": {"band_gap_eV": 3.0, "gap_type": "indirect", "valence_top_at": "Γ", "conduction_bottom_at": "L", "least_direct_gap_eV": 4.22, "least_direct_gap_at": "L", "numerical_error_eV": 0.07, "quasiparticle_weight_at_valence_top": 0.8, "quasiparticle_weight_at_conduction_bottom": 0.83, "gap_between_the_same_states_in_r²SCAN_eV": 2.11, "gap_between_the_same_states_with_bare_exchange_eV": 8.7}, "measured": ["Measured on SiC (8-layer polytype, P63mc): band gap 2.8 eV (optical).", "Measured on SiC (4H, P63mc): band gap 3.2 eV (scanning tunnelling spectroscopy).", "Measured on SiC (α, P63mc): band gap 3.1 eV (300 K).", "Measured on SiC (cubic, F-43m): smallest direct gap 6.0 eV (300 K).", "Measured on SiC (3C, F-43m): smallest direct gap 5.8 eV (X5v-X1c critical point transition, assigned with band calculation, reflectivity)."], "ground_state": {"method": "r²SCAN", "program": "our DFT code", "energy_above_hull_meV_per_atom": 0, "band_gap_eV": 2.11, "magnetic_order": "none"}, "notes_on_the_results": {"notes": ["On 72 k-points, with the screening and the empty bands cut off at 100 eV, G₀W₀'s gap is an unconverged 2.61 eV. Extrapolating the mesh, from 36 and 72 points, changes that by +0.01 eV. Extrapolating the basis, by runs with harder PAW files and cutoffs of up to 260 eV on a coarser mesh, and by a remainder that is fitted to higher cutoffs in small cells, changes it by +0.38 eV. The numerical error is about ±0.07 eV, mostly from the basis.", "The remaining notes are on the crystal's structure and ground state.", "Another structure of this formula is level with the crystal within the error of its estimate. The estimate rests on a stored DFT result in VASP's r²SCAN, shifted by a fit to the scale of our DFT code's r²SCAN. Only the shift depends on a structure that a learned potential relaxed."]}, "run_times": {"this_property": ["Our DFT code, G₀W₀@r²SCAN quasiparticle energies with their ground state, 3 runs (10 atoms, 255 bands, 100 eV screening cutoff): from 7 s (9 k-points) to 33 s (72 k-points) on 4 vCPUs (AMD EPYC), summing to 55 s.", "Our DFT code, G₀W₀@r²SCAN quasiparticle energies with their ground state, 3 runs (10 atoms, 9 k-points): from 17 s (272 bands, 105 eV screening cutoff) to 3.2 min (1,004 bands, 260 eV screening cutoff) on 4 vCPUs (AMD EPYC), summing to 4.4 min.", "Our DFT code, r²SCAN single point with band energies (10 atoms, 144 k-points, bands at 13 k-points): 8 s on 4 vCPUs (AMD EPYC).", "Together these used 22 vCPU-minutes."]}}